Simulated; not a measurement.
{"formula": "CoNiPt", "space_group": "Imm2", "property": "optical response and colour of a metal", "method": {"name": "r²SCAN", "program": "dft", "known_error": "In our tests on 21 metals, its reflectance near 633 nm missed the measured one by 4 percentage points in the median, but by 19 to 28 in copper, TiN and AuAl₂, and in an earlier test by 38 in VN."}, "notes": ["The spectrum is that of independent particles, without local fields or spin–orbit coupling. The free electrons' damping isn't calculated, but taken as 0.1 eV. The transitions between bands are smeared by 0.1 eV, and their lifetimes, which would smooth peaks and dips, are left out.", "A reflectance is a flat surface's at normal incidence, and the colour is that of its mirror reflection in daylight. They and ε are means over polarisations. The film is free-standing and has that mean ε, and the sunlight is AM1.5G. The sphere is far smaller than the wavelength, and a value for a range is a mean over photon energy.", "These are the figures of the magnetic order that is given, and can change much with that order. The plasma energy and colour can be far off if the moments are false.", "The lowest plasmon is taken as the first energy at which ε₁ rises through zero with an ε₂ under 2, or under 5 if that zero is sharp.", "The remaining notes are on the crystal's structure and ground state.", "r²SCAN puts the magnetic metals Cr, Fe and Co too low in energy beside many of their compounds, so one that has been made can seem unstable, most of all where that element is among its competing phases.", "r²SCAN can give a metal moments that are too large, or that the real one lacks, and can choose the wrong order."], "values": {"unscreened_plasma_energy_of_free_electrons_eV": 6.05, "least_unscreened_plasma_energy_over_polarisations_eV": 5.42, "polarisation_of_plasmon_and_onset": "along a", "lowest_plasmon_eV": null, "interband_onset_eV": null, "reflectance_percent": {"450 nm": 65, "550 nm": 66, "633 nm": 68, "650 nm": 69}, "permittivity_at_633_nm": {"ε1": -13, "ε2": 27}, "interband_ε2": {"0.5 eV": 74, "0.75 eV": 74, "1 eV": 50, "1.25 eV": 42, "1.5 eV": 36, "2 eV": 26, "3 eV": 14, "5 eV": 5.7}, "plasmonic_quality_−ε1/ε2_at_633_nm": 0.47, "colour_CIELAB": {"L*": 85, "a*": 1, "b*": 1, "C*": 1}, "sunlight_absorbed_by_an_opaque_piece_percent": 29, "daylight_through_a_10_nm_film_percent": 16, "width_of_hyperbolic_range_eV": 0.0, "absorption_of_a_small_sphere_in_water_um2_per_um3": {"400 to 700 nm": 12, "700 to 1350 nm": 3.3}, "mean_interband_ε2_from_800_to_2500_nm": 55}, "structure": {"cell": {"a": 2.632, "b": 3.611, "c": 7.828}, "sites": [["Co", "2a", 0, 0, 0], ["Ni", "2a", 0, 0, 0.344], ["Pt", "2a", 0, 0, 0.6718]], "relaxed_in": "r²SCAN", "starting_structure": "a calculated one from the Alexandria database"}, "ground_state": {"method": "r²SCAN", "program": "dft", "energy_above_hull_meV_per_atom": 25, "magnetic_order": "ferromagnetic"}, "notes_on_the_results": {"notes": ["The free electrons' plasma energy is 6.05 eV (7.0 along a, 5.4 along b and 5.7 along c). The plasmon is given for light polarised along a, where the crystal conducts best. That polarisation's ε₁ first rises through zero at 9.25 eV, but with an ε₂ of 2.9 that is too damped to count as a plasmon. With such a loss a zero counts only if its width is under a fifth of its energy, and this one's width is 8.64 eV. That polarisation has no plasmon up to 24 eV.", "For light polarised along a, the ε₂ of the transitions between bands is already over 1 at 0.3 eV, the lowest energy that is looked at, so no onset is given.", "At 633 nm, depending on the polarisation, it reflects 69% along a, 67% along b and 69% along c, a contrast of 2 points.", "The absorption of a small sphere of it in water has no strong, clear peak between 0.5 and 5 eV, but rises to 90 μm² per μm³ by 5 eV. The sphere's plasmon needs ε₁ near −3.5 and a small ε₂.", "From 7.22 eV to 8 eV, the highest that is looked at, ε₁ is negative for one polarisation and positive for another. But to count as hyperbolic it has to be larger in size than ε₂ in both, and no such range is 0.05 eV wide. Within that stretch it comes nearest at 7.46 eV, where ε is −0.34 + 4.3i along a, 0.26 + 3.6i along b and −0.11 + 3.6i along c."]}, "run_times": {"this_property": ["r²SCAN single point with independent-particle optics (3 atoms, 6,000 k-points, 58 bands, k·p interpolation between the k-points, spin-polarised): 1.8 min on 16 vCPUs (AMD EPYC)."]}}